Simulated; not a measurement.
{"formula": "Mg4NiRh", "space_group": "P4/mmm", "property": "electric field gradients and quadrupole couplings", "method": {"name": "r²SCAN", "program": "our DFT code", "known_error": "In our tests on 74 crystals, none a known magnet or with a U, 83 quadrupole couplings lay typically 10% from the measured ones, but small ones can be far off, and in four salts with nearly degenerate d orbitals Fe's Mössbauer splittings were mostly 1.6 to 3 times too large."}, "notes": ["The gradients are for atoms at rest. Vzz is the tensor's principal value of largest size. A coupling is the size of eQVzz/h, for the isotope's tabulated quadrupole moment Q (Stone, IAEA, INDC(NDS)-0833, 2021). A site's number counts its element's sites in the structure's order.", "The gradient at Ni is less sure than the known error says. In our repeats of gradients over 0.3 × 10²¹ V/m² that passed our other checks, our DFT code's and VASP's sizes differed by over a quarter at 17 of 48 sites of Ni and 12 of 44 of Ir, against 4% of all others.", "The gradients are those of the magnetic state, whose order, uneven filling of the orbitals or slight distortion can give a site a gradient or an asymmetry that the structure's symmetry forbids. Where it makes a site's atoms differ, the largest is given. An NQR line leaves out the hyperfine field of that order, which would split it."], "caution": "Some of these results are doubtful; see the notes after them.", "structure": {"cell": {"a": 3.132, "c": 10.244}, "sites": [["Mg", "2g", 0, 0, 0.3576], ["Mg", "2h", 0.5, 0.5, 0.1421], ["Ni", "1a", 0, 0, 0], ["Rh", "1d", 0.5, 0.5, 0.5]], "relaxed_in": "r²SCAN", "starting_structure": "a calculated one from the Alexandria database"}, "values": {"sites": {"Mg1": {"Vzz_1e21_V_per_m2": 0.69, "asymmetry": 0.0, "Vzz_axis": "along c (towards a neighbouring Mg)", "isotope": "25Mg", "quadrupole_coupling_size_MHz": 3.34, "highest_NQR_line_MHz": 1.0}, "Mg2": {"Vzz_1e21_V_per_m2": 0.58, "asymmetry": 0.0, "Vzz_axis": "along c (towards a neighbouring Mg)", "isotope": "25Mg", "quadrupole_coupling_size_MHz": 2.81, "highest_NQR_line_MHz": 0.844}, "Ni": {"Vzz_1e21_V_per_m2": -2.74, "asymmetry": 0.0, "isotope": "61Ni", "quadrupole_coupling_size_MHz": 10.7, "highest_NQR_line_MHz": 5.37}, "Rh": {"Vzz_1e21_V_per_m2": 4.77, "asymmetry": 0.0}}}, "ground_state": {"method": "r²SCAN", "program": "our DFT code", "energy_above_hull_meV_per_atom": 28, "magnetic_order": "antiferromagnetic", "kind_of_order_is_decided_in_this_method": false}, "notes_on_the_results": {"notes": ["At Ni and Rh, a coarser mesh of k-points may change the gradient by up to a quarter, or by 0.04 × 10²¹ V/m² where it is small.", "The remaining notes are on the crystal's structure and ground state.", "The magnetic order is undecided, since the lowest states are too close to rank with confidence. DFT often gives a metal weak moments that the real one lacks, so this one's may not be real."]}, "run_times": {"this_property": ["Our DFT code, r²SCAN single point with electric field gradients, 2 runs (12 atoms, spin-polarised): 13 s (900 k-points) and 26 s (484 k-points) on 16 vCPUs."]}}